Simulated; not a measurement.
{"formula": "Mg3Mn2Al18", "space_group": "Fd-3m", "property": "orbital make-up of the electronic states", "method": {"name": "r²SCAN, with Löwdin's projections of the states", "program": "our DFT code", "known_error": "In our tests on 61 crystals, our DFT code and VASP agreed within 0.05 eV on a centre and 1 point on a share nine times in ten, but another choice of orbitals often changes a share by 10 to 60% of itself, and typically moves a centre by 0.1 eV, or by 0.3 for an early metal's d and 0.7 for a metal's p."}, "notes": ["Our DFT code projects the states on free atoms' orbitals, made orthogonal by Löwdin's method, and our own script averages over energy, so counts and shares are approximate.", "A shell's centre is the mean energy of the middle 80% of its filled states, over all its element's atoms, and its marks are the means around their 10% and 90% points. Its count includes its share of the bonds, so a formally empty shell has one too.", "Energies are from the Fermi level, and states are counted down to −12 eV, or −17 for Al 3p. A shell may have gaps between its marks, so its centre is a mean and needn't be a level. Weight in a distant band can pull a mark far out, and the centre too.", "Densities of states are of both spins, and are converged to about 5%, except beside narrow peaks and in dips. Those at the Fermi level are averaged over about 0.1 eV, so beside a steep edge they take in its tail.", "The rest of the states lies in shells that aren't named, such as most elements' outer s, or in no orbital, as between the atoms. Most metals' empty p shells aren't projected on, so their neighbours' counts and shares take in part of that weight.", "The remaining notes are on the crystal's structure and ground state.", "r²SCAN can give a metal moments that are too large, or that the real one lacks, and can choose the wrong order."], "structure": {"origin_choice": 2, "cell": {"a": 14.394}, "sites": [["Mg", "8a", 0.125, 0.125, 0.125], ["Mg", "16c", 0, 0, 0], ["Mn", "16d", 0.5, 0.5, 0.5], ["Al", "48f", 0.488, 0.125, 0.125], ["Al", "96g", 0.0582, 0.0582, 0.326]], "relaxed_in": "r²SCAN", "starting_structure": "a calculated one from the Materials Project"}, "values": {"filled_shells": {"Mn 3d": {"electrons_per_atom": 6.1, "centre_eV": -2.52, "lower_mark_eV": -4.4, "upper_mark_eV": -0.8}, "Al 3p": {"electrons_per_atom": 2.3, "centre_eV": -4.34, "lower_mark_eV": -8.7, "upper_mark_eV": -1.1}}, "states_at_the_fermi_level_per_eV_per_atom": 0.37, "mean_states_per_eV_per_atom_in_ranges_from_the_fermi_level": {"−1.5 to 0 eV": 0.35, "−0.3 to 0 eV": 0.35, "0 to 0.3 eV": 0.38, "0 to 1.5 eV": 0.45}, "shares_at_the_fermi_level_percent": {"Al 3p": 44, "Mn 3d": 19, "the rest": 37}, "states_at_the_fermi_level_per_eV_per_atom_of_its_element": {"Mn 3d": 0.8, "Al 3p": 0.21}}, "ground_state": {"method": "r²SCAN", "program": "our DFT code", "energy_above_hull_meV_per_atom": 0, "magnetic_order": "ferromagnetic"}, "notes_on_the_results": {"notes": ["Within 1.5 eV of the Fermi level the density of states, per eV and atom and averaged over about 0.1 eV, is highest (0.52) at +1.10 eV. Within 1.5 eV of the Fermi level it is lowest (0.31) at −0.55 eV."]}, "run_times": {"this_property": ["Our DFT code, r²SCAN single point with density of states, 2 runs (46 atoms, 8×8×8 k-mesh for the density of states, spin-polarised): 82 s (5×5×5 k-mesh) and 1.7 min (7×7×7 k-mesh) on 16 vCPUs (AMD EPYC)."]}}